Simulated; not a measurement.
{"material": "amorphous SiO₂/largely crystalline HfO₂ with an oxide layer of 75% Sn and 25% Na", "family": "dipole layers between amorphous silica and largely crystalline hafnia", "design": {"dopant": "Na", "codopant": "Sn", "share": 75}, "added_cations_1e14_per_cm2": {"Na": 1.81, "Sn": 5.44}, "method": "Learned potentials made this structure. NEP89 quenched the two films, and PET-MAD relaxed them, and then, with every mass set to 25 u, melted the middle of the stack at 5000 K, held it at 3200 K for 4.5 ps, cooled it to 1400 K in 9 ps and then to 100 K, and relaxed it. r²SCAN at 500 eV (PAW, Γ point, dipole correction) then relaxed it for up to 12 steps, towards 0.12 eV/Å. Atoms tagged 0 stayed where the potentials put them, and those tagged 2 moved as one body. The undoped stacks' and crystalline oxides' values were calculated beforehand in the DFT code, with the same PAW files. A threshold shift is the vacuum step of a blank, which is the same stack with a layer of HfO₂, less this stack's.", "check_against_measurements": "This method missed its check: for six elements, differences between mean shifts were 0.32 V off, where 0.25 was allowed and predicting no change gives 0.44. That supports a large change's direction, and not its size. The other quantities are unchecked. No measured shift was compared for Na. No measured shift was compared for Sn.", "limits": "There is no silicon channel, gate metal or fixed charge, and the layer was put at the interface by hand. The potentials have no explicit long-range electrostatics. PET-MAD's energies favour large dipoles more than r²SCAN's do, so it probably exaggerates differences between layers. The slab's free faces can set its gap. The melt's height is fixed by an assumed volume for each oxide, which the added thickness mostly repeats.", "note": "This is one small glass. Its step scatters from glass to glass by 0.6 to 1.2 V, depending on the layer, so only the mean of many is a prediction. A state's shares are as the DFT code divides it among the atoms, and another division would give other shares.", "zero_of_the_shifts": "The blank only adds HfO₂ to HfO₂, which should shift nothing, yet its vacuum step lies 0.26 ± 0.05 V from that of the stack with no layer, for an unknown cause. So the zero of these shifts is unsure by about that much, and those from the blank were mostly more negative than the measured ones.", "threshold_shift_of_all_cells_V": {"mean": -0.454, "standard_error": 0.077, "cells": 123, "mean_from_the_stack_with_no_layer": -0.196}, "r2SCAN": {"vacuum_step_hafnia_less_silica_eV": -2.032, "slab_gap_eV": 3.207, "highest_filled_state_shares": {"O": 0.96, "Si": 0.0, "Hf": 0.02, "Sn": 0.01, "Na": 0.0}, "lowest_empty_state_shares": {"O": 0.58, "Si": 0.03, "Hf": 0.08, "Sn": 0.29, "Na": 0.01}, "threshold_shift_V": 0.241, "largest_force_left_eV_per_angstrom": 0.1, "dopants": {"Na": {"effective_coordination_number": 4.3, "oxygen_bond_angstrom": 2.399, "share_of_its_oxygens_on_Si": 0.67, "share_of_its_oxygens_on_Hf": 0.44}, "Sn": {"effective_coordination_number": 4.78, "oxygen_bond_angstrom": 2.011, "share_of_its_oxygens_on_Si": 0.54, "share_of_its_oxygens_on_Hf": 0.46}}, "Si_O_Si_bridges": 38, "oxygens_on_one_Si": 20, "O_O_bonds": 0}, "structure_from_the_learned_potentials": {"cell_angstrom": [10.5, 10.5, 29.0], "elements": "O O Si O Si O Si O O O O Si O Si O O Si O O O O O O Si O O O O Si O O O Si Si Si O O Si O O Si O Si O O Si Si O O Si O Si Si O Si Si O O O O O O O O O O O Si O O Si Si Hf O O Hf O Hf Hf O O O O O O Hf O Hf O O O O O Hf Hf O Hf Hf O O Hf Hf O O Hf Hf Hf O O Hf O Hf O O O O O O Hf Hf O O O Hf O Hf O O O O O O O O O O O O Hf O O O Hf Hf Sn O O O O O O Sn O Sn O Sn Sn O O Na O Na Sn O O", "tags": "111000110001001010101111110011110111101001001100010100001011100110110101222222112212222211212222122111211211212111222212121211211121111121121121111111111111111111111", "positions_angstrom": [[7.176, 2.91, 10.387], [1.466, 5.953, 11.853], [0.777, 7.268, 11.238], [10.055, 2.446, 8.954], [4.059, 4.326, 6.004], [10.076, 6.903, 7.795], [1.113, 4.523, 12.527], [6.732, 1.051, 12.203], [9.13, 8.247, 5.917], [6.52, 6.773, 7.758], [8.006, 0.011, 5.849], [4.406, 8.609, 10.936], [5.602, 4.932, 5.938], [1.937, 6.441, 5.696], [1.271, 7.375, 9.712], [5.473, 0.71, 6.586], [8.637, 9.014, 15.173], [7.048, 4.171, 7.99], [7.089, 8.983, 14.684], [9.766, 10.467, 7.702], [8.721, 0.774, 10.295], [5.562, 8.371, 9.824], [3.218, 9.648, 10.551], [1.913, 10.149, 11.414], [4.91, 2.843, 9.01], [1.033, 8.8, 11.76], [3.003, 5.303, 5.158], [2.064, 6.485, 7.321], [3.009, 1.342, 16.886], [4.494, 1.646, 16.273], [2.127, 3.135, 9.298], [2.276, 4.242, 13.601], [3.913, 1.186, 6.43], [8.273, 7.551, 11.305], [6.239, 3.738, 9.362], [5.038, 9.135, 12.35], [7.894, 3.962, 14.54], [9.46, 9.825, 6.212], [5.695, 5.031, 10.151], [7.665, 1.368, 8.043], [1.809, 9.397, 5.953], [8.068, 7.622, 9.691], [6.841, 5.403, 6.935], [6.835, 9.361, 7.962], [1.789, 1.356, 15.843], [0.878, 2.431, 10.063], [6.793, 7.977, 8.817], [0.389, 10.054, 5.428], [3.007, 0.001, 5.72], [5.965, 1.877, 16.848], [3.948, 2.685, 5.711], [3.422, 2.968, 8.38], [1.074, 7.456, 8.156], [0.328, 6.162, 5.391], [9.141, 1.09, 8.718], [9.542, 6.713, 6.269], [9.858, 2.461, 14.947], [3.537, 4.511, 7.484], [2.835, 5.112, 18.789], [8.828, 2.5, 12.394], [8.284, 9.042, 11.905], [3.166, 1.264, 7.876], [1.465, 8.93, 7.516], [2.337, 0.13, 12.926], [3.866, 7.118, 11.226], [2.218, 7.992, 5.191], [0.799, 3.38, 11.375], [7.879, 1.769, 11.293], [8.254, 5.712, 6.155], [1.205, 0.882, 10.577], [6.946, 0.243, 7.092], [9.164, 3.376, 13.704], [9.813, 8.811, 23.405], [2.81, 2.313, 21.836], [8.058, 4.717, 23.832], [8.062, 0.903, 22.317], [9.808, 2.316, 21.833], [4.56, 0.903, 22.32], [4.674, 4.954, 17.712], [7.964, 1.036, 20.143], [2.81, 7.561, 21.82], [1.061, 9.955, 23.837], [7.951, 8.72, 19.832], [8.065, 9.96, 23.838], [9.812, 5.034, 22.017], [6.312, 8.812, 23.409], [6.31, 10.288, 22.028], [1.063, 6.149, 22.3], [4.394, 0.99, 20.269], [6.289, 1.09, 18.248], [4.558, 9.959, 23.842], [4.578, 6.387, 20.239], [9.816, 7.562, 21.817], [2.812, 3.567, 23.418], [6.311, 3.57, 23.413], [8.059, 2.274, 23.789], [2.636, 3.302, 19.752], [9.81, 3.568, 23.415], [9.813, 10.288, 22.021], [2.288, 7.775, 17.719], [0.579, 7.394, 16.471], [9.635, 5.144, 19.2], [4.563, 2.272, 23.793], [3.998, 4.237, 15.979], [6.361, 7.328, 19.578], [1.062, 0.902, 22.315], [9.872, 1.829, 19.556], [4.369, 6.672, 16.521], [1.061, 7.513, 23.776], [10.036, 8.332, 19.855], [1.062, 4.711, 23.833], [10.345, 0.607, 15.854], [1.3, 1.176, 20.164], [9.399, 10.229, 14.352], [6.311, 5.035, 22.012], [8.064, 7.519, 23.771], [6.307, 2.314, 21.833], [2.813, 5.032, 22.019], [2.679, 7.061, 19.599], [8.062, 6.152, 22.298], [0.529, 3.61, 19.572], [4.563, 4.716, 23.834], [8.171, 6.214, 20.185], [2.811, 8.81, 23.408], [6.221, 8.771, 17.957], [2.896, 10.293, 19.724], [1.057, 2.268, 23.79], [6.331, 3.411, 17.405], [9.839, 10.218, 19.023], [4.181, 9.567, 15.481], [6.313, 7.564, 21.819], [1.482, 5.851, 15.814], [9.478, 1.799, 17.49], [1.456, 8.865, 20.066], [9.381, 4.695, 17.282], [9.419, 7.631, 15.297], [4.565, 7.518, 23.771], [4.743, 3.581, 19.521], [6.485, 2.609, 19.728], [2.811, 10.286, 22.024], [6.301, 5.952, 18.237], [10.021, 7.153, 18.226], [4.562, 6.15, 22.298], [7.782, 10.097, 18.438], [6.793, 9.735, 12.916], [4.893, 5.272, 13.557], [4.092, 8.658, 19.345], [8.32, 3.468, 19.539], [7.119, 6.722, 12.064], [10.191, 4.553, 13.341], [7.129, 1.676, 15.775], [8.374, 3.275, 16.402], [9.726, 6.909, 11.463], [5.327, 5.956, 11.822], [3.107, 10.453, 17.729], [4.249, 8.562, 17.19], [2.616, 9.293, 14.346], [8.784, 9.761, 16.675], [2.733, 7.424, 13.919], [1.33, 3.647, 15.728], [2.664, 2.44, 18.022], [5.597, 3.296, 14.25], [3.276, 5.702, 14.779], [1.07, 9.316, 15.697], [0.816, 6.29, 20.212]]}, "structure_after_r2SCAN": {"cell_angstrom": [10.5, 10.5, 29.0], "elements": "O O Si O Si O Si O O O O Si O Si O O Si O O O O O O Si O O O O Si O O O Si Si Si O O Si O O Si O Si O O Si Si O O Si O Si Si O Si Si O O O O O O O O O O O Si O O Si Si Hf O O Hf O Hf Hf O O O O O O Hf O Hf O O O O O Hf Hf O Hf Hf O O Hf Hf O O Hf Hf Hf O O Hf O Hf O O O O O O Hf Hf O O O Hf O Hf O O O O O O O O O O O O Hf O O O Hf Hf Sn O O O O O O Sn O Sn O Sn Sn O O Na O Na Sn O O", "tags": "111000110001001010101111110011110111101001001100010100001011100110110101222222112212222211212222122111211211212111222212121211211121111121121121111111111111111111111", "positions_angstrom": [[7.168, 2.906, 10.364], [1.434, 5.921, 11.815], [0.767, 7.263, 11.238], [10.055, 2.446, 8.954], [4.059, 4.326, 6.004], [10.076, 6.903, 7.795], [1.093, 4.486, 12.473], [6.684, 1.054, 12.155], [9.13, 8.247, 5.917], [6.52, 6.773, 7.758], [8.006, 0.011, 5.849], [4.374, 8.606, 10.885], [5.602, 4.932, 5.938], [1.937, 6.441, 5.696], [1.254, 7.393, 9.713], [5.473, 0.71, 6.586], [8.606, 8.902, 15.008], [7.048, 4.171, 7.99], [7.039, 8.908, 14.588], [9.766, 10.467, 7.702], [8.701, 0.741, 10.27], [5.576, 8.368, 9.834], [3.198, 9.64, 10.462], [1.917, 10.15, 11.35], [4.908, 2.832, 8.998], [1.07, 8.791, 11.77], [3.003, 5.303, 5.158], [2.064, 6.485, 7.321], [2.966, 1.244, 16.7], [4.443, 1.54, 16.068], [2.128, 3.131, 9.275], [2.273, 4.169, 13.513], [3.913, 1.186, 6.43], [8.25, 7.553, 11.288], [6.23, 3.733, 9.345], [4.951, 9.143, 12.323], [7.843, 3.886, 14.418], [9.46, 9.825, 6.212], [5.676, 5.029, 10.118], [7.665, 1.368, 8.043], [1.809, 9.397, 5.953], [8.073, 7.606, 9.675], [6.841, 5.403, 6.935], [6.835, 9.361, 7.962], [1.738, 1.262, 15.673], [0.88, 2.418, 10.024], [6.793, 7.977, 8.817], [0.389, 10.054, 5.428], [3.007, 0.001, 5.72], [5.916, 1.733, 16.647], [3.948, 2.685, 5.711], [3.425, 2.965, 8.364], [1.074, 7.456, 8.156], [0.328, 6.162, 5.391], [9.141, 1.09, 8.718], [9.542, 6.713, 6.269], [9.816, 2.379, 14.835], [3.537, 4.511, 7.484], [2.786, 4.992, 18.608], [8.846, 2.446, 12.311], [8.202, 9.055, 11.85], [3.166, 1.264, 7.876], [1.465, 8.93, 7.516], [2.375, 0.137, 12.848], [3.832, 7.115, 11.165], [2.218, 7.992, 5.191], [0.785, 3.346, 11.338], [7.854, 1.744, 11.246], [8.254, 5.712, 6.155], [1.19, 0.864, 10.523], [6.946, 0.243, 7.092], [9.144, 3.327, 13.614], [9.776, 8.69, 23.194], [2.772, 2.192, 21.625], [8.021, 4.596, 23.62], [8.024, 0.782, 22.105], [9.77, 2.195, 21.622], [4.523, 0.782, 22.108], [4.672, 4.834, 17.583], [7.908, 0.909, 19.942], [2.772, 7.44, 21.609], [1.024, 9.834, 23.626], [7.923, 8.61, 19.634], [8.027, 9.839, 23.626], [9.774, 4.913, 21.806], [6.274, 8.691, 23.198], [6.272, 10.167, 21.816], [1.025, 6.028, 22.088], [4.365, 0.854, 20.064], [6.219, 0.937, 18.041], [4.52, 9.838, 23.631], [4.551, 6.262, 20.006], [9.779, 7.441, 21.606], [2.774, 3.446, 23.207], [6.273, 3.449, 23.202], [8.021, 2.153, 23.578], [2.58, 3.197, 19.566], [9.772, 3.447, 23.204], [9.775, 10.167, 21.81], [2.248, 7.696, 17.523], [0.545, 7.298, 16.269], [9.592, 5.025, 18.996], [4.525, 2.151, 23.582], [3.988, 4.134, 15.858], [6.341, 7.21, 19.362], [1.024, 0.781, 22.104], [9.824, 1.711, 19.373], [4.348, 6.564, 16.406], [1.023, 7.392, 23.564], [9.997, 8.209, 19.65], [1.024, 4.59, 23.622], [10.292, 0.503, 15.695], [1.264, 1.067, 19.961], [9.346, 10.147, 14.204], [6.274, 4.914, 21.8], [8.026, 7.398, 23.56], [6.269, 2.193, 21.622], [2.775, 4.911, 21.808], [2.632, 6.939, 19.379], [8.024, 6.031, 22.086], [0.474, 3.488, 19.361], [4.525, 4.595, 23.622], [8.154, 6.114, 19.987], [2.773, 8.689, 23.196], [6.194, 8.648, 17.763], [2.851, 10.173, 19.525], [1.019, 2.148, 23.579], [6.297, 3.257, 17.239], [9.809, 10.11, 18.834], [4.182, 9.461, 15.312], [6.276, 7.444, 21.608], [1.452, 5.737, 15.691], [9.345, 1.659, 17.332], [1.415, 8.746, 19.87], [9.344, 4.561, 17.096], [9.399, 7.524, 15.082], [4.527, 7.397, 23.56], [4.696, 3.45, 19.353], [6.434, 2.47, 19.52], [2.773, 10.165, 21.813], [6.332, 5.81, 18.052], [9.986, 7.04, 18.017], [4.524, 6.03, 22.087], [7.748, 9.986, 18.245], [6.715, 9.736, 12.862], [4.866, 5.226, 13.46], [4.055, 8.547, 19.152], [8.266, 3.35, 19.361], [7.099, 6.709, 12.036], [10.175, 4.511, 13.293], [7.076, 1.548, 15.572], [8.301, 3.155, 16.248], [9.714, 6.95, 11.488], [5.308, 5.978, 11.762], [3.062, 10.348, 17.529], [4.225, 8.463, 17.015], [2.592, 9.228, 14.202], [8.778, 9.612, 16.516], [2.694, 7.346, 13.858], [1.289, 3.552, 15.596], [2.641, 2.331, 17.846], [5.515, 3.187, 14.066], [3.26, 5.614, 14.683], [1.035, 9.241, 15.528], [0.776, 6.17, 20.005]]}, "run_times": ["melt and quench of 2 cells with the learned potential PET-MAD, 64 runs (165 atoms): 2,116 to 9,102 s each on 4 vCPUs (AMD EPYC, Intel Xeon).", "r²SCAN relaxation, 128 runs (165 atoms): 138 to 1,027 s each on 16 vCPUs (AMD EPYC, Intel Xeon).", "HSE06 single point, 4 runs (165 atoms): 750 to 912 s each on 16 vCPUs (Intel Xeon)."]}